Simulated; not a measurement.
{"material": "amorphous Fe₄₅B₃₀Co₂₅", "nominal_atomic_percent": {"B": 30.0, "Co": 25.0, "Fe": 45.0}, "how_its_cells_were_made": "The learned potential PET-OMat-S 1.0 cooled 4 melts of about 100 atoms (starting temperature 2500 to 2700 K) at 69 to 75 K/ps, with its pressure corrected to DFT's, to 45% of their starting temperature, and then to 300 K in a few ps. VASP, in r²SCAN at one k-point, with collinear spin from a ferromagnetic start, then relaxed each glass's atoms and volume at 0 K. So fast a quench leaves more disorder than a real glass has, and the composition may really crystallise or unmix.", "cell": "Number 4 of 4. One cell's values scatter about the glass's.", "atoms_in_the_cell": {"B": 31, "Co": 25, "Fe": 46}, "structure": {"method": "A learned potential's quench, relaxed in r²SCAN by VASP.", "cubic_cell_side_angstrom": 9.905, "positions_angstrom": {"B": [[0.16, 6.89, 6.16], [2.69, 3.95, 0.86], [9.22, 7.2, 9.22], [8.09, 4.43, 7.66], [0.01, 3.98, 7.69], [3.03, 3.37, 5.78], [9.19, 9.5, 4.05], [7.81, 5.15, 1.53], [2.05, 2.45, 9.8], [7.87, 8.47, 8.62], [3.48, 2.32, 0.86], [3.01, 6.17, 3.61], [4.2, 9.2, 3.71], [7.43, 9.55, 4.4], [5.88, 5.1, 1.6], [5.52, 2.04, 6.41], [3.17, 0.11, 4.85], [0.9, 8.79, 1.44], [5.98, 2.02, 2.8], [0.56, 0.14, 8.77], [7.32, 5.56, 4.64], [6.17, 8.15, 1.83], [4.23, 0.14, 9.47], [0.37, 0.43, 7.05], [8.27, 3.77, 4.76], [4.38, 6.89, 4.87], [0.79, 3.83, 3.55], [7.0, 1.11, 6.63], [7.47, 1.47, 0.02], [0.51, 1.65, 5.86], [0.61, 6.04, 0.08]], "Co": [[0.85, 4.02, 9.77], [4.28, 9.2, 1.37], [2.23, 9.62, 2.89], [3.71, 1.97, 8.71], [4.81, 2.88, 4.59], [2.73, 7.91, 4.54], [8.93, 5.2, 5.97], [8.72, 0.36, 5.77], [2.04, 1.9, 4.46], [1.11, 5.87, 4.66], [2.59, 5.85, 9.68], [8.65, 5.2, 9.61], [7.81, 1.4, 2.01], [8.1, 8.74, 2.53], [4.6, 7.42, 2.9], [5.34, 0.31, 7.8], [7.06, 8.77, 6.58], [6.01, 9.87, 2.92], [1.06, 9.62, 5.19], [0.09, 1.57, 0.29], [2.29, 0.36, 0.36], [3.59, 8.21, 9.05], [3.73, 5.43, 1.88], [6.99, 6.47, 2.73], [3.54, 1.52, 6.35]], "Fe": [[5.89, 6.27, 6.25], [8.66, 2.65, 6.55], [9.28, 3.44, 1.78], [6.66, 3.99, 6.0], [4.68, 3.43, 2.14], [6.35, 5.19, 8.66], [0.55, 7.84, 3.4], [5.38, 1.51, 0.69], [0.52, 5.89, 7.92], [4.96, 6.81, 0.5], [7.12, 1.86, 4.56], [2.4, 4.1, 7.89], [0.13, 0.53, 2.41], [3.23, 5.46, 5.74], [2.45, 9.79, 7.73], [9.67, 8.47, 7.44], [5.86, 7.8, 8.33], [5.36, 0.33, 5.23], [5.22, 5.24, 3.95], [9.47, 2.22, 4.03], [1.69, 2.47, 2.08], [8.64, 2.96, 9.03], [2.83, 4.06, 3.76], [6.36, 2.54, 8.3], [9.09, 9.21, 0.31], [9.42, 6.88, 1.54], [6.63, 9.43, 0.25], [8.26, 0.6, 8.24], [1.34, 5.26, 2.06], [4.1, 6.1, 7.97], [7.35, 7.12, 0.34], [0.99, 3.72, 5.76], [4.63, 3.85, 7.07], [4.27, 8.41, 6.39], [8.56, 7.53, 4.94], [8.0, 6.65, 7.57], [1.05, 2.1, 7.96], [6.17, 7.91, 4.5], [4.52, 4.12, 9.69], [6.85, 3.41, 0.73], [2.11, 7.33, 6.95], [3.9, 1.31, 2.86], [7.01, 3.87, 3.14], [9.07, 5.28, 3.43], [1.23, 8.03, 9.4], [2.5, 7.52, 1.63]]}}, "density": {"method": "The volume that VASP's r²SCAN gave after the learned potential's quench.", "known_error": "Against 31 measured amorphous metals it was 3% high on average, and its root-mean-square error in a change was 9%.", "g_per_cm3": 7.48}}